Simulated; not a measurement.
{"formula": "Cd3Zn2TeSe4", "space_group": "Imm2", "property": "Seebeck coefficient against doping and temperature", "of": {"carriers": "electrons"}, "method": {"name": "Boltzmann equation at a constant relaxation time, on r²SCAN's bands with spin–orbit coupling and without rVV10", "program": "The DFT code and BoltzTraP2 26.3.1", "known_error": "In our tests on 18 doped crystals with gaps under 1 eV in r²SCAN, it missed 76 measured coefficients by 24 μV/K in the median, and nine in ten by under 100. Our checks add no k-points between the lines that a note describes, so a value can occasionally be off by several times what they show, above all where many bands cross near an edge, as in a supercell."}, "notes": ["Each mass is that of one parabolic band with as many electrons and the same conductivity or Seebeck coefficient. Those are of the electrons alone, and count the undoped crystal's own among them.", "The values without an axis are for grains of all orientations side by side.", "While one sign of carrier conducts, the coefficient depends on how the relaxation time changes with energy, and not on its length. The second set of values has scattering in proportion to the density of states, which in doped crystals missed measurements by more, nearly always falling short, and sometimes had the wrong sign.", "The highest power factor is sought among the dopings of 10¹⁷ to 10²¹ per cm³ that give the coefficient the carriers' own sign, and leave the Fermi level within 0.5 eV of the gap.", "Doping only moves the Fermi level in the static crystal's bands, which is crude at 10²¹ per cm³. Phonon drag and polarons are left out, and whether the crystal can be so doped or so heated isn't calculated.", "The remaining notes are on the crystal's structure and ground state.", "Without spin–orbit coupling, a narrow gap in r²SCAN+rVV10 of a compound of Sb, Te, Hg or Tl can be too wide as well as too narrow."], "caution": "Some of these results are doubtful; see the notes after them.", "values": {"net_doping_per_cm3": [1e+18, 1e+19, 1e+20, 1e+21], "seebeck_coefficient_microvolt_per_K": {"300 K": [-209, -70, null, null], "600 K": [-299, -129, null, null], "900 K": [-349, -176, -62, null]}, "seebeck_coefficient_with_scattering_by_density_of_states_microvolt_per_K": {"300 K": [-161, -36, null, null], "600 K": [-242, -78, null, null], "900 K": [-291, -114, -13, null]}, "seebeck_coefficient_by_axis_microvolt_per_K": {"a": {"300 K": [-208, -69, null, null], "600 K": [-298, -128, null, null], "900 K": [-338, -174, -61, null]}, "b": {"300 K": [-209, -70, null, null], "600 K": [-300, -129, null, null], "900 K": [-356, -176, -62, null]}, "c": {"300 K": [-209, -70, null, null], "600 K": [-300, -130, null, null], "900 K": [-354, -177, -62, null]}}, "conductivity_over_relaxation_time_1e18_per_ohm_m_s": {"300 K": [0.25, 2.2, null, null], "600 K": [0.23, 2.1, null, null], "900 K": [0.21, 1.9, 13, null]}, "conductivity_over_relaxation_time_by_axis_1e18_per_ohm_m_s": {"a": {"300 K": [0.25, 2.2, null, null], "600 K": [0.23, 2.0, null, null], "900 K": [0.21, 1.9, 13, null]}, "b": {"300 K": [0.25, 2.2, null, null], "600 K": [0.23, 2.1, null, null], "900 K": [0.22, 2.0, 14, null]}, "c": {"300 K": [0.25, 2.2, null, null], "600 K": [0.23, 2.1, null, null], "900 K": [0.21, 1.9, 13, null]}}, "undoped_seebeck_coefficient_microvolt_per_K": {"600 K": -428, "900 K": -292}, "undoped_seebeck_coefficient_with_scattering_by_density_of_states_microvolt_per_K": {"600 K": -666, "900 K": -443}, "undoped_seebeck_coefficient_by_axis_microvolt_per_K": {"a": {"600 K": -98, "900 K": -47}, "b": {"600 K": -735, "900 K": -516}, "c": {"600 K": -621, "900 K": -437}}, "undoped_conductivity_over_relaxation_time_1e18_per_ohm_m_s": {"600 K": 0.0017, "900 K": 0.038}, "undoped_conductivity_over_relaxation_time_by_axis_1e18_per_ohm_m_s": {"a": {"600 K": 0.0022, "900 K": 0.049}, "b": {"600 K": 0.0014, "900 K": 0.032}, "c": {"600 K": 0.0015, "900 K": 0.034}}, "undoped_carriers_of_each_sign_per_cm3": {"600 K": 6000000000000000.0, "900 K": 1.5e+17}, "fermi_level_above_the_conduction_band_bottom_eV": {"300 K": [0.01, 0.14, null, null], "600 K": [-0.04, 0.13, null, null], "900 K": [-0.12, 0.09, 0.5, null]}, "conductivity_mass_in_electron_masses": {"300 K": [0.11, 0.13, null, null], "600 K": [0.12, 0.14, null, null], "900 K": [0.14, 0.15, 0.21, null]}, "seebeck_mass_in_electron_masses": {"300 K": [0.1, 0.11, null, null], "600 K": [0.11, 0.11, null, null], "900 K": [0.11, 0.12, 0.15, null]}, "highest_power_factor_over_relaxation_time_1e10_W_per_m_K2_s": {"300 K": 1.2, "600 K": 3.4, "900 K": 6.2}, "doping_at_that_power_factor_per_cm3": {"300 K": 3e+18, "600 K": 9e+18, "900 K": 2e+19}, "seebeck_coefficient_at_that_power_factor_microvolt_per_K": {"300 K": -133, "600 K": -134, "900 K": -134}, "gap_of_these_bands_eV": 0.81}, "structure": {"cell": {"a": 4.215, "b": 21.477, "c": 5.929}, "sites": [["Cd", "2a", 0, 0, 0], ["Cd", "4d", 0, 0.3863, 0.0332], ["Zn", "4d", 0, 0.2042, 0.0311], ["Te", "2b", 0, 0.5, 0.804], ["Se", "4d", 0, 0.1101, 0.8001], ["Se", "4d", 0, 0.2904, 0.7558]], "relaxed_in": "r²SCAN+rVV10", "starting_structure": "a calculated one, made by putting other elements into a structure from the Materials Project or the Crystallography Open Database and relaxing it with the learned potential PET-OMat"}, "ground_state": {"method": "r²SCAN+rVV10", "program": "dft", "energy_above_hull_meV_per_atom": 29, "magnetic_order": "none"}, "notes_on_the_results": {"notes": ["The bands have a gap of 0.81 eV, against a gap of 0.86 eV without spin–orbit coupling.", "Within 0.3 eV of their bottom, the conduction bands have minima at Γ (one valley).", "The sums count the calculated bands' states within 1.2 eV of the band edges, with BoltzTraP2's limit on the Fermi function's argument (fd._FD_XMAX) set to 60. For the second set, our script finds the mean squared velocity at each energy in bins of 0.005 meV, on up to eight randomly shifted k-meshes.", "BoltzTraP2 interpolated the bands from 222 k-points that symmetry leaves distinct, and misses further points near the edges by about 1 meV. The crystal's lattice planes lie up to 10.7 Å apart, so each k-point near a band edge was put on a line of 16 across the zone, at right angles to those planes. As a check, the sums were repeated with lines of half as many, and with a Fourier series that is smoother from one line to the next, each time with other random shifts. That changes the given tables of Seebeck coefficients and conductivities by 2% or less, with a coefficient's size taken as at least 86 μV/K and at most 500.", "The undoped values hang on the gap, and the coefficient above all on the assumption that electrons and holes have the same relaxation time. At 600 K they hold only for a perfect crystal, since a real one's defects can outnumber so few carriers. At 300 K so few carriers cross the gap that they aren't given.", "A null Seebeck coefficient at one doping is where the Fermi level would lie over 0.5 eV beyond the gap, which wasn't calculated."]}, "run_times": {"this_property": ["r²SCAN single point, 2 runs (10 atoms): 22 s (40 k-points) and 48 s (200 k-points) on 4 vCPUs (Intel Xeon).", "r²SCAN single point with band energies (10 atoms, 80 k-points, bands at 108 k-points): 19 s on 16 vCPUs (Intel Xeon).", "r²SCAN single point with band energies (10 atoms, 80 k-points, bands at 16 k-points): 49 s on 4 vCPUs (Intel Xeon).", "r²SCAN+SOC single point with band energies, 4 runs (10 atoms, 80 k-points): from 24 s (bands at 4 k-points) to 45 s (bands at 50 k-points) on 16 vCPUs (AMD EPYC), summing to 2.6 min.", "r²SCAN+SOC single point with band energies (10 atoms, 80 k-points, bands at 108 k-points): 4.7 min on 4 vCPUs (Intel Xeon).", "BoltzTraP2, band interpolation and Boltzmann transport, 3 runs (10 atoms, 12 bands): from 42 s to 60 s (both of those: 222 irreducible k-points) on 4 vCPUs (AMD EPYC), summing to 2.6 min.", "BoltzTraP2, band interpolation and search for valleys (10 atoms, 12 bands, 120 irreducible k-points): 13 s on 4 vCPUs (Intel Xeon).", "Together these used 84 vCPU-minutes."]}}